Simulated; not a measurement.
{"formula": "Na2LaSbS4", "space_group": "Imma", "property": "relaxed structure and formation energy", "method": {"name": "r²SCAN", "program": "dft", "known_error": "On compounds other than oxides and halides in our tests, it missed measured formation enthalpies by 0.06 eV per atom and volumes by 1.6% on average. Its competing phases and elements may have used any of our builds. Put on one zero, their energies agreed within 0.13 meV per atom in nine of ten, but about one magnetic run in fifty ended in another state."}, "notes": ["A learned potential took the relaxation's first steps, and DFT finished it. No distortion of lower symmetry was looked for, except any that an order of spins or orbitals brings, so the crystal may be unstable against one.", "The values with spin–orbit coupling rest on a further run, with no atom moved. All the others leave it out.", "The hull is built from a list of measured and predicted phases of these elements, in the same method. Most of those were relaxed by a learned potential and then loosely by DFT, which in a few left the potential's cell as it was.", "A label such as Na1 counts that element's sites, in the structure's order.", "The formation energy is relative to bcc Na, double hcp La, rhombohedral Sb and orthorhombic S₈.", "Our list of phases has no other structure of this formula, so none was compared.", "The gap in r²SCAN is typically 20 to 30% too narrow, by our tests."], "values": {"formation_energy_eV_per_atom": -1.435, "energy_above_hull_meV_per_atom": 35, "cohesive_energy_eV_per_atom": 3.99, "band_gap_eV": 1.78, "gap_is_direct": false, "least_direct_gap_eV": 2.28, "density_g_per_cm3": 3.73, "volume_Å3_per_atom": 24.21, "magnetic_order": "none", "formation_energy_with_spin_orbit_eV_per_atom": -1.431, "band_gap_with_spin_orbit_eV": 1.73, "least_direct_gap_with_spin_orbit_eV": 2.23, "dimensions_of_bonding": 3, "is_polar": false, "nearest_neighbours_Å": {"Sb–S": 2.78, "La–S": 2.88, "Na–S": 2.91}, "neighbours": {"Na1": "6 S (2 at 2.91 and 4 at 2.92 Å) [NaS₆ octahedron, angles 86 to 94°]", "Na2": "6 S at 3.00 Å [NaS₆ octahedron, angles 84 to 96°]", "La": "6 S at 2.88 Å [LaS₆ octahedron, angles 86 to 94°]", "Sb": "6 S (2 at 2.78 and 4 at 2.79 Å) [SbS₆ octahedron]", "S1": "2 Sb at 2.79 Å, 1 La at 2.88 Å and 3 Na (1 at 2.91 and 2 at 3.00 Å)", "S2": "1 Sb at 2.78 Å, 2 La at 2.88 Å and 3 Na (2 at 2.92 and 1 at 3.00 Å)"}, "lowest_mixture_of_other_formulas": [{"formula": "NaLaS2", "space_group": "R-3m", "share_of_atoms": 0.5, "formation_energy_eV_per_atom": -2.131, "structure_is_from": "the Materials Project"}, {"formula": "NaSbS2", "space_group": "C2/c", "share_of_atoms": 0.5, "formation_energy_eV_per_atom": -0.808, "structure_is_from": "the Materials Project"}], "energy_above_that_mixture_meV_per_atom": 35}, "structure": {"cell": {"a": 8.036, "b": 8.335, "c": 11.568}, "sites": [["Na", "4a", 0, 0, 0], ["Na", "4c", 0.25, 0.25, 0.25], ["La", "4b", 0, 0, 0.5], ["Sb", "4d", 0.25, 0.25, 0.75], ["S", "8h", 0, 0.0169, 0.7488], ["S", "8i", 0.2462, 0.25, 0.5096]], "relaxed_in": "r²SCAN", "before_relaxation": {"source": "a calculated one from the Alexandria database", "space_group": "Imma", "cell": {"a": 8.08, "b": 8.371, "c": 11.621}, "sites": [["Na", "4a", 0, 0, 0], ["Na", "4c", 0.25, 0.25, 0.25], ["La", "4b", 0, 0, 0.5], ["Sb", "4d", 0.25, 0.25, 0.75], ["S", "8h", 0, 0.0175, 0.7479], ["S", "8i", 0.244, 0.25, 0.51]]}}, "notes_on_the_results": {"notes": ["Through its 6 S, Na1 shares edges with 6 Na, 2 La and 4 Sb, and corners with 6 La. Through its 6 S, Na2 shares edges with 6 Na, 4 La and 2 Sb, and corners with 6 Sb. Through its 6 S, La shares edges with 6 Na, 2 La and 4 Sb, and corners with 6 Na. Through its 6 S, Sb shares edges with 6 Na, 4 La and 2 Sb, and corners with 6 Na.", "No moments survive from a start with parallel spins.", "The band gap is indirect, from the zone-boundary point k = (0, 0, 1) to the zone-boundary point k = (0, 0.5, 0.5). The least direct gap lies at the zone-boundary point k = (0, 0.5, 0.5). Here k is in the reciprocal axes of the conventional cell."]}, "run_times": {"relaxation_and_ground_state": ["The learned potential PET-MAD, first guess at the structure, which DFT may not use (16 atoms): 9 s on 4 vCPUs (Intel Xeon).", "r²SCAN single point, 3 runs (16 atoms): from 4 s (16 k-points) to 35 s (5×5×5 k-mesh) on 4 vCPUs, summing to 50 s.", "r²SCAN relaxation (16 atoms, 3×3×3 k-mesh, 4 steps): 24 s on 4 vCPUs (Intel Xeon).", "r²SCAN single point with band energies, 2 runs (16 atoms, 3×3×3 k-mesh, bands at 55 k-points): 8 s each on 16 vCPUs (Intel Xeon).", "r²SCAN single point with band energies (16 atoms, 3×3×3 k-mesh, bands at 15 k-points): 10 s on 4 vCPUs (AMD EPYC).", "r²SCAN+SOC single point with band energies (16 atoms, 16 k-points, bands at 11 k-points): 9 s on 16 vCPUs (Intel Xeon).", "Together these used 13 vCPU-minutes."]}}